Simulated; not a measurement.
{"formula": "HfTiO4", "space_group": "P2/c", "property": "point defect", "of": {"defect": "Nb on Ti's site"}, "method": {"name": "HSE06 supercell at one k-point, with the atoms held where r²SCAN left them after a search in PBEsol, and corrected for its size", "program": "VASP 6.6.1, with our DFT code for the band gap and the permittivities, and pydefect 0.10.1 for the correction", "known_error": "Twenty donors' levels were 0.13 eV from measured ones on average, but the eight deeper than 0.1 eV were 0.3 off and the worst 1.2."}, "notes": ["Charges from +1 to −1 were calculated, in a supercell of 96 atoms whose images lie 10.3 Å apart. There, at one mean-value k-point, away from Γ, VASP relaxed ten defect structures with PBEsol, and then, with r²SCAN, the best at each charge that the defect held. A relaxation stops, often at its first step in the second functional, once it is predicted to gain under 4 meV more in the first or 8 meV in the second, and that gain is counted. One that runs out of steps may have up to 50 meV left. The size correction (after Kumagai and Oba) uses a static permittivity of 19 to 44 by axis.", "Only the nearest neighbours are listed, so longer bonds may be left out.", "In such a compound of Ti, HSE06's gap may be too wide as well as too narrow, and the levels' depths err with it.", "The remaining notes are on the crystal's structure and ground state.", "In a wide-gap oxide of Ti, V, Nb, Ta, Mo or W, the gap in r²SCAN is typically 0 to 15% below the measured edge of absorption, by our tests."], "caution": "Some of these results are doubtful; see the notes after them.", "values": {"host_band_gap_eV": 4.83, "stable_charges": [1, 0], "transition_levels": [{"charges": "+1/0", "above_valence_band_eV": 3.77, "below_conduction_band_eV": 1.06}]}, "structure": {"cell": {"a": 4.884, "b": 5.163, "c": 5.021, "beta": 97}, "sites": [["Hf", "2e", 0, 0.2369, 0.25], ["Ti", "2f", 0.5, 0.6971, 0.25], ["O", "4g", 0.2377, 0.0764, 0.5902], ["O", "4g", 0.2544, 0.4355, 0.9944]], "relaxed_in": "r²SCAN", "starting_structure": "a calculated one from the Alexandria database"}, "ground_state": {"method": "r²SCAN", "program": "our DFT code", "energy_above_hull_meV_per_atom": 17, "magnetic_order": "none"}, "notes_on_the_results": {"notes": ["VASP then ran HSE06 on two of the defect's structures and on the perfect cell, with the atoms held. Those are the states that were stable in r²SCAN or might become so, with any other spin that lay lowest in PBEsol but that neither of the two could hold, and the hybrid hasn't tested any other charge. The valence-band top is the perfect cell's highest level, moved by r²SCAN's step from its k-point to the true top, and the gap of 4.8 eV is HSE06's by our DFT code. These values leave out spin–orbit coupling, which hardly changes the ground state's gap.", "As the Fermi level rises through the gap, the defect's charge goes from +1 to 0. (+1/0) lies 3.77 eV above the valence-band top and 1.06 eV below the conduction-band bottom. No negative state was found to be stable in the gap.", "Counting from the valence-band top, the study from r²SCAN's energies, in the same gap, has (+1/0) at 3.84 eV.", "At a charge of +1, it has 6 O at 1.89 to 2.16 Å, where Ti had 6 O at 1.84 to 2.13 Å. At a charge of 0, with one unpaired electron and 89% of the atoms' spin on one Nb, it has 6 O at 1.95 to 2.23 Å, where Ti had 6 O at 1.84 to 2.13 Å.", "Where Nb has a partly filled d or f shell, its levels are less sure, since its structures and spins come from semilocal functionals, and a hybrid too can misplace such a shell. At a charge of −1 the extra electrons spread widely from each of the search's usual starting structures that settled in PBEsol, whose conduction band lies too low. So four distorted starting structures were relaxed again at a k-point where that band lies 0.10 eV higher. None gave a settled structure with those electrons localised in the gap. A DX centre isn't ruled out."]}, "run_times": {"this_property": ["Our DFT code, r²SCAN single point (12 atoms, 90 k-points): 10 s on 4 vCPUs (AMD EPYC).", "Our DFT code, HSE06 single point with band energies (12 atoms, 40 k-points, bands at 5 k-points): 46 s on 16 vCPUs (AMD EPYC).", "Our DFT code, r²SCAN single point with band energies (12 atoms, 160 k-points, bands at 4 k-points): 12 s on 4 vCPUs (AMD EPYC).", "Our DFT code, r²SCAN DFPT Γ-point phonons, permittivity and Born charges with their ground state (12 atoms, 90 k-points, further k-points of its own for the field's response): 23 s on 16 vCPUs (AMD EPYC).", "pydefect, finite-size charge corrections, 10 runs: 2 to 3 s each on 4 vCPUs, summing to 26 s.", "Its runs, timed or not, include those on the perfect crystal, and the semilocal search for the defect's structures."]}}